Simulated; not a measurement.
{"formula": "Y2BrCl2", "space_group": "C2/m", "property": "band gap under pressure", "method": {"name": "r²SCAN+rVV10, from cells of slightly less and more volume with the shape and atoms relaxed, at 0 K", "program": "dft", "known_error": "In our tests of r²SCAN on nine mostly stiff crystals without moments, the gap's dE/d ln V was on average 1.0 eV from the measured one and its dE/dP 7 meV per GPa, though a soft crystal's error per GPa can be many times that."}, "caution": "Some of these results are doubtful; see the notes after them.", "values": {"gap_slope_with_pressure_meV_per_GPa": -24.3, "gap_slope_with_log_volume_eV": 0.87, "least_direct_gap_slope_with_log_volume_eV": 0.42, "hydrostatic_bulk_modulus_GPa": 35.7}, "structure": {"cell": {"a": 15.039, "b": 3.864, "c": 10.283, "beta": 117.23}, "sites": [["Y", "4i", 0.0904, 0, 0.4511], ["Y", "4i", 0.3653, 0, 0.2136], ["Br", "4i", 0.1497, 0, 0.0134], ["Cl", "4i", 0.2713, 0, 0.3853], ["Cl", "4i", 0.4469, 0, 0.7563]], "relaxed_in": "r²SCAN+rVV10", "starting_structure": "a calculated one from the Open Quantum Materials Database"}, "ground_state": {"method": "r²SCAN+rVV10", "program": "dft", "energy_above_hull_meV_per_atom": 0, "band_gap_eV": 0.83, "magnetic_order": "none"}, "notes_on_the_results": {"notes": ["With 2% less and more volume (steps of 0.02 in ln V), and the shape and atoms relaxed, the pressure changes by +0.77 and −0.66 GPa, which is a bulk modulus of 35.7 GPa. Each 1% of volume changes a by 0.46%, b by 0.27% and c by 0.41%, and the angles too.", "The r²SCAN+rVV10 gap changes by −17 meV when squeezed and by +18 meV when stretched, so dE/d ln V is 0.87 eV and dE/dP is −24.3 meV per GPa.", "The least direct gap changes by −8 meV when squeezed and by +8 meV when stretched, so its dE/d ln V is 0.42 eV and its dE/dP is −11.8 meV per GPa.", "A slope of under 1 eV in the volume is within the method's error, so even its sign is unsure.", "The remaining notes are on the crystal's structure and ground state.", "The crystal's strongest bonds, judged by their lengths, formed layers before its relaxation, and now form a three-dimensional network.", "At its size, the gap in r²SCAN+rVV10 is typically 20 to 40% too narrow, by our tests, and can be under half the real one."]}, "run_times": {"this_property": ["r²SCAN+rVV10 relaxation in a fixed cell, 9 runs (10 atoms, 160 k-points): from 8 s (1 step) to 43 s (4 steps) on 16 vCPUs (Intel Xeon), summing to 3.4 min.", "r²SCAN+rVV10 single point with band energies, 3 runs (10 atoms, bands at 64 k-points): from 4 s (96 k-points) to 11 s (108 k-points) on 16 vCPUs, summing to 24 s.", "Together these used 61 vCPU-minutes."]}}